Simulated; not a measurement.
{"formula": "Li2NiCr3O8", "space_group": "R-3m", "property": "band gap", "method": {"name": "HSE06, without phonons or spin–orbit coupling", "program": "dft", "known_error": "In our tests on 44 magnetic insulators of 3d metals, HSE06 missed the measured gap, mostly an edge of absorption, by 0.7 eV on average, and was usually too wide."}, "notes": ["The least direct gap is taken within one spin.", "HSE06's band edges were sought on its k-mesh, at points where the ground state's bands lie at or near their edges, and where its own levels pointed to a narrower gap. So a place that symmetry doesn't fix is usually taken from those bands, and is only rough.", "HSE06 can hold up moments and open a false gap in a compound that is really a metal, as many with one d electron or a mixed valence are.", "Coordinates of k are in the reciprocal axes of the conventional cell.", "The remaining notes are on the crystal's structure and ground state.", "r²SCAN+U can choose the wrong magnetic order, or give one to a crystal that really has none."], "caution": "The crystal's structure or ground state is in some doubt; see the notes after the results.", "structure": {"cell": {"a": 5.784, "c": 14.281}, "sites": [["Li", "6c", 0, 0, 0.3741], ["Ni", "3a", 0, 0, 0], ["Cr", "9d", 0.5, 0, 0.5], ["O", "6c", 0, 0, 0.2395], ["O", "18h", 0.1511, 0.8489, 0.0938]], "relaxed_in": "r²SCAN+U (U = 2.4 eV on Ni and 1 eV on Cr)", "starting_structure": "a calculated one from the Materials Project"}, "values": {"band_gap_eV": 0.89, "gap_type": "indirect", "valence_top_at": "zone-boundary point k = (0, 0.5, 1)", "conduction_bottom_at": "near k = (0.34, 0.38, 0.08)", "least_direct_gap_eV": 0.99, "least_direct_gap_at": "near k = (0.17, 0.42, 1)", "sizes_of_the_largest_moments_within_atomic_spheres_μB": {"Cr": 1.81, "Ni": 1.59}}, "ground_state": {"method": "r²SCAN+U", "program": "dft", "energy_above_hull_meV_per_atom": 59, "band_gap_eV": 0.0, "magnetic_order": "ferromagnetic"}, "notes_on_the_results": {"notes": ["Both edges belong to the majority spin.", "The structure was relaxed as a metal's, since r²SCAN+U leaves it no gap.", "The remaining notes are on the crystal's structure and ground state.", "The gap depends on the magnetic order: on the k-points of the final runs in r²SCAN+U, an order with opposed spins at +16.1 meV per Ni or Cr atom has a gap of about 0.4 eV, where the given order has none.", "The crystal comes out as a metal with its U, which suits insulators: a U favours moments, and an order of charges or orbitals that would open a gap can be missed."]}, "run_times": {"this_property": ["HSE06 single point with band energies, 3 runs (14 atoms, 5×5×5 k-mesh, bands at 7 k-points, spin-polarised): 39 s to 1.8 min each on 16 vCPUs, summing to 3.1 min.", "PBEsol+U single point, 6 runs (14 atoms, 16 k-points, spin-polarised): 9 to 19 s each on 4 vCPUs (Intel Xeon), summing to 73 s.", "PBEsol+U search for the lowest filling of the orbitals (14 atoms, 16 k-points, spin-polarised, light settings): 37 s on 4 vCPUs (Intel Xeon).", "Together these used 58 vCPU-minutes."]}}